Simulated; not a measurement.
{"formula": "ZnTa2O6", "space_group": "P4_2/mnm", "property": "point defect", "of": {"defect": "Li on Zn's site"}, "method": {"name": "r²SCAN supercell at one k-point, searched from several starting structures in PBEsol, corrected for its size, and set against HSE06's band edges", "program": "VASP 6.6.1, with our DFT code for the band edges and the permittivity, and pydefect 0.10.1 for the correction", "known_error": "Twenty-four acceptors' levels were 0.26 eV from measured ones on average, and mostly too deep; formation energies were 0.5 eV off for Schottky and Frenkel pairs, nearly all in halides, and a like calculation of neutral oxygen vacancies was 0.8 eV off."}, "notes": ["Charges from +1 to −1 were calculated, in a supercell of 72 atoms whose images lie 9.5 Å apart. There, at one mean-value k-point, away from Γ, VASP relaxed seven defect structures with PBEsol, and then, with r²SCAN, the best at each charge that the defect held. A relaxation stops, often at its first step in the second functional, once it is predicted to gain under 4 meV more in the first or 8 meV in the second, and that gain is counted. One that runs out of steps may have up to 50 meV left. The size correction (after Kumagai and Oba) uses a static permittivity of 38 to 40 by axis.", "Only the nearest neighbours are listed, so longer bonds may be left out. In such a compound of Ta, HSE06's gap may be too wide as well as too narrow, and the levels' depths err with it. The edges' error also passes into the formation energies of charged states, and of those with a shallow or localised carrier.", "The remaining notes are on the crystal's structure and ground state.", "In a wide-gap oxide of Ti, V, Nb, Ta, Mo or W, the gap in r²SCAN is typically 0 to 15% below the measured edge of absorption, by our tests."], "caution": "Some of these results are doubtful; see the notes after them.", "structure": {"cell": {"a": 4.739, "c": 9.188}, "sites": [["Zn", "2a", 0, 0, 0], ["Ta", "4e", 0, 0, 0.332], ["O", "4f", 0.3109, 0.3109, 0], ["O", "8j", 0.2957, 0.2957, 0.323]], "relaxed_in": "r²SCAN", "starting_structure": "a calculated one from the Materials Cloud three-dimensional crystals database, as copied in the data set Massive Atomic Diversity"}, "values": {"host_band_gap_eV": 4.47, "stable_charges": [-1], "further_charges_may_be_stable": true, "transition_levels": [], "formation_energy_with_fermi_level_at_valence_band_top_eV": {"-1": 2.35}, "formation_energy_with_fermi_level_in_mid_gap_eV": 0.11, "growth_for_these_energies": {"favours_the_defect": "most", "chemical_potentials_from_elements_at_0_K_eV": {"Li": -3.31, "Zn": -2.23}, "in_equilibrium_with": ["O₂ gas at 1000 K and 1 bar", "solid LiTaO₃ from the Materials Project", "solid LiTa₃O₈ from the Materials Project"]}}, "ground_state": {"method": "r²SCAN", "program": "our DFT code", "energy_above_hull_meV_per_atom": 7, "magnetic_order": "none"}, "notes_on_the_results": {"notes": ["Aligned by the mean electrostatic potential, HSE06's valence-band top lies 0.72 eV below r²SCAN's, and its conduction-band bottom 0.33 eV above r²SCAN's, whose gap is 3.42 eV with the supercell's settings. These values leave out spin–orbit coupling, which narrows the ground state's gap by 0.02 eV. Unless it is said below, a deep level stays put while those edges move, so its depth changes by that edge's shift.", "It isn't known whether the defect can turn positive.", "At a charge of −1, it has 6 O at 2.10 to 2.19 Å, where Zn had 6 O at 2.08 to 2.13 Å. At a charge of 0 the defect has the localised hole. 68% of its orbital is on one O. The O's 2 bonds to Ta, of 1.93 to 1.96 Å, lengthen by between 0.13 and 0.18 Å, and its bond to Li, of 2.19 Å, shortens by 0.05 Å.", "At a charge of +1 it or the atoms near it can rearrange, but the best such structure that was found misses being stable by 0.17 eV where it comes nearest: it has 5 O at 1.92 to 2.18 Å, where Zn had 6 O at 2.08 to 2.13 Å (of which 1 O is now 2.73 Å away).", "The following capture's numbers are only for information, and aren't settled, since the energy of one of its two charges isn't. At a charge of 0 the defect can capture an electron from the conduction-band bottom, which frees 4.04 eV. The atoms then move, by 3.4 amu^½ Å in mass-weighted distance, and give 1.26 eV to phonons, so the emission peaks at 2.77 eV. Of that relaxation, 0.34 eV is the correction for the cell's size, mostly for the ions' polarisation beyond it. The motion and its forces are only those within the cell. By the forces that set off that motion, the phonons' mean energy is 52 meV, and so the Huang–Rhys factor is 24. That makes the band 0.60 eV wide at half its height in the cold, and 0.69 eV at 300 K. The two states' parabolas cross 1.5 eV up, which is the classical barrier to capture without light. Any error in HSE06's gap passes into these energies.", "A hole traps itself beside it by 0.43 eV, and in the perfect crystal by 0.40 eV, so the defect hardly binds it, and the energy and levels at a charge of 0 aren't counted.", "These numbers aren't settled, and are only for information. With the Fermi level at the valence-band top, the formation energy came out at 2.08 eV at a charge of +1 and 1.91 eV at 0. A localised carrier's energy is from an orbital of the distorted cell without it, and moves with its band edge from r²SCAN to HSE06. Counted from the valence-band top, the runs put the level (0/−1) at 0.43 eV.", "O₂ is taken as no richer than at 1000 K and 1 bar, and all else is at 0 K. With the Fermi level less than 2.12 eV below the conduction-band bottom its energy is below zero, so it would form until it had pushed the Fermi level back.", "The remaining notes are on the crystal's structure and ground state.", "The crystal lies 7 meV per atom above another structure of this formula, a measured one (COD 2002311) in space group Pbcn."]}, "run_times": {"this_property": ["Our DFT code, r²SCAN single point (18 atoms, 75 k-points): 10 s on 4 vCPUs (AMD EPYC).", "Our DFT code, HSE06 single point with band energies (18 atoms, 32 k-points, bands at 1 k-point): 25 s on 16 vCPUs (AMD EPYC).", "Our DFT code, r²SCAN single point with band energies (18 atoms, 108 k-points, bands at 4 k-points): 9 s on 4 vCPUs (AMD EPYC).", "Our DFT code, r²SCAN DFPT Γ-point phonons, permittivity and Born charges with their ground state (18 atoms, 75 k-points, further k-points of its own for the field's response): 22 s on 16 vCPUs (AMD EPYC).", "pydefect, finite-size charge corrections, 13 runs: 2 to 4 s each on 4 vCPUs (AMD EPYC), summing to 39 s.", "Its runs, timed or not, include those on the perfect crystal, and any on an element, but not those behind its hull of competing phases."]}}